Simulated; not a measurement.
{"formula": "SrYCuTe2S", "space_group": "Cmcm", "property": "Seebeck coefficient against doping and temperature", "of": {"carriers": "holes"}, "method": {"name": "Boltzmann equation at a constant relaxation time, on r²SCAN's bands with spin–orbit coupling and without rVV10", "program": "The DFT code and BoltzTraP2 26.3.1", "known_error": "In our tests on 18 doped crystals with gaps under 1 eV in r²SCAN, it missed 76 measured coefficients by 24 μV/K in the median, and nine in ten by under 100. Our checks add no k-points between the lines that a note describes, so a value can occasionally be off by several times what they show, above all where many bands cross near an edge, as in a supercell."}, "notes": ["Each mass is that of one parabolic band with as many holes and the same conductivity or Seebeck coefficient. Those are of the holes alone, and count the undoped crystal's own among them.", "The values without an axis are for grains of all orientations side by side.", "While one sign of carrier conducts, the coefficient depends on how the relaxation time changes with energy, and not on its length. The second set of values has scattering in proportion to the density of states, which in doped crystals missed measurements by more, nearly always falling short, and sometimes had the wrong sign.", "Doping only moves the Fermi level in the static crystal's bands, which is crude at 10²¹ per cm³. Phonon drag and polarons are left out, and whether the crystal can be so doped or so heated isn't calculated.", "The remaining notes are on the crystal's structure and ground state.", "r²SCAN+rVV10 puts Cu's and Ag's filled d levels too high, so such a compound's gap is typically 0.6 to 1.1 eV too narrow, and can close.", "With spin–orbit coupling a gap in r²SCAN+rVV10 is usually too narrow, so it needn't be nearer the real one than the gap without."], "caution": "Some of these results are doubtful; see the notes after them.", "structure": {"cell": {"a": 4.191, "b": 14.253, "c": 10.485}, "sites": [["Sr", "4c", 0, 0.2793, 0.25], ["Y", "4a", 0, 0, 0], ["Cu", "4c", 0, 0.5212, 0.25], ["Te", "8f", 0, 0.3538, 0.5656], ["S", "4c", 0, 0.9357, 0.25]], "relaxed_in": "r²SCAN+rVV10", "starting_structure": "a calculated one from the Open Quantum Materials Database"}, "values": {"net_doping_per_cm3": [1e+18, 1e+19, 1e+20, 1e+21], "seebeck_coefficient_microvolt_per_K": {"300 K": [421, 236, 115, 27], "600 K": [553, 361, 188, 60], "900 K": [255, 418, 240, 93]}, "seebeck_coefficient_with_scattering_by_density_of_states_microvolt_per_K": {"300 K": [337, 151, 43, -1], "600 K": [450, 261, 106, 5], "900 K": [36, 316, 155, 20]}, "seebeck_coefficient_by_axis_microvolt_per_K": {"a": {"300 K": [421, 236, 117, 24], "600 K": [554, 362, 188, 54], "900 K": [271, 417, 237, 85]}, "b": {"300 K": [438, 253, 122, 30], "600 K": [567, 374, 195, 62], "900 K": [333, 428, 245, 92]}, "c": {"300 K": [378, 190, 59, 48], "600 K": [483, 296, 133, 124], "900 K": [-108, 366, 226, 188]}}, "conductivity_over_relaxation_time_1e18_per_ohm_m_s": {"300 K": [0.057, 0.54, 4.5, 32], "600 K": [0.047, 0.46, 4.3, 30], "900 K": [0.078, 0.41, 3.8, 28]}, "conductivity_over_relaxation_time_by_axis_1e18_per_ohm_m_s": {"a": {"300 K": [0.099, 0.95, 7.9, 55], "600 K": [0.082, 0.81, 7.5, 52], "900 K": [0.13, 0.71, 6.7, 48]}, "b": {"300 K": [0.051, 0.5, 4.8, 37], "600 K": [0.047, 0.47, 4.6, 35], "900 K": [0.077, 0.43, 4.2, 32]}, "c": {"300 K": [0.02, 0.18, 0.89, 3.3], "600 K": [0.011, 0.1, 0.69, 3.8], "900 K": [0.023, 0.072, 0.58, 4.5]}}, "undoped_seebeck_coefficient_microvolt_per_K": {"300 K": null, "600 K": -54, "900 K": -56}, "undoped_seebeck_coefficient_with_scattering_by_density_of_states_microvolt_per_K": {"300 K": null, "600 K": -233, "900 K": -227}, "undoped_seebeck_coefficient_by_axis_microvolt_per_K": {"a": {"300 K": 47, "600 K": -15, "900 K": -36}, "b": {"300 K": 36, "600 K": 44, "900 K": 45}, "c": {"300 K": -389, "600 K": -410, "900 K": -358}}, "undoped_conductivity_over_relaxation_time_1e18_per_ohm_m_s": {"300 K": 1.5e-06, "600 K": 0.0038, "900 K": 0.071}, "undoped_conductivity_over_relaxation_time_by_axis_1e18_per_ohm_m_s": {"a": {"300 K": 2.4e-06, "600 K": 0.0064, "900 K": 0.12}, "b": {"300 K": 1.2e-06, "600 K": 0.0035, "900 K": 0.064}, "c": {"300 K": 7.1e-07, "600 K": 0.0017, "900 K": 0.029}}, "undoped_carriers_of_each_sign_per_cm3": {"300 K": 12000000000000.0, "600 K": 3.7e+16, "900 K": 7.4e+17}, "fermi_level_below_the_valence_band_top_eV": {"300 K": [-0.06, 0.01, 0.11, 0.36], "600 K": [-0.19, -0.07, 0.08, 0.34], "900 K": [-0.32, -0.17, 0.03, 0.31]}, "conductivity_mass_in_electron_masses": {"300 K": [0.5, 0.52, 0.62, 0.89], "600 K": [0.6, 0.61, 0.66, 0.93], "900 K": [0.7, 0.7, 0.74, 1.0]}, "seebeck_mass_in_electron_masses": {"300 K": [0.57, 0.61, 0.92, 0.91], "600 K": [0.81, 0.83, 0.93, 1.0], "900 K": [0.92, 0.93, 0.96, 1.1]}, "highest_power_factor_over_relaxation_time_1e10_W_per_m_K2_s": {"300 K": 6.6, "600 K": 16, "900 K": 27}, "doping_at_that_power_factor_per_cm3": {"300 K": 2e+20, "600 K": 2e+20, "900 K": 4e+20}, "seebeck_coefficient_at_that_power_factor_microvolt_per_K": {"300 K": 93, "600 K": 140, "900 K": 149}, "with_a_coefficient_of_at_least_100_microvolt_per_K": {"highest_power_factor_over_relaxation_time_1e10_W_per_m_K2_s": {"300 K": 6.5}, "doping_at_that_power_factor_per_cm3": {"300 K": 1e+20}, "seebeck_coefficient_at_that_power_factor_microvolt_per_K": {"300 K": 100}}, "gap_of_these_bands_eV": 0.7}, "ground_state": {"method": "r²SCAN+rVV10", "program": "dft", "energy_above_hull_meV_per_atom": 25, "magnetic_order": "none"}, "notes_on_the_results": {"notes": ["The undoped crystal's own electrons and holes change the coefficient by 10 μV/K or more up to 10¹⁸ per cm³ at 900 K, and the second set's often at heavier doping and lower temperature too. Those values hang on the gap, and on giving electrons and holes the same relaxation time. r²SCAN usually makes a gap too narrow. HSE06 gives these bands a gap of 1.04 eV.", "The bands have a gap of 0.70 eV, against a gap of 0.83 eV without spin–orbit coupling.", "Within 0.3 eV of their top, the valence bands have maxima at Γ (one valley) and at Γ (one valley, 0.11 eV lower).", "The sums count the calculated bands' states within 1.2 eV of the band edges, with BoltzTraP2's limit on the Fermi function's argument (fd._FD_XMAX) set to 60. For the second set, our script finds the mean squared velocity at each energy in bins of 0.005 meV, on up to eight randomly shifted k-meshes.", "BoltzTraP2 interpolated the bands from 354 k-points that symmetry leaves distinct, and misses further points near the edges by about 1 meV. The crystal's lattice planes lie up to 10.5 Å apart, so each k-point near a band edge was put on a line of 12 across the zone, at right angles to those planes. As a check, the sums were repeated with lines of half as many, and with a Fourier series that is smoother from one line to the next, each time with other random shifts. That changes the given tables of Seebeck coefficients and conductivities by 5% or less, with a coefficient's size taken as at least 86 μV/K and at most 500. Any that it changes by over 5%, or doesn't give, is null, as is an axis's coefficient wherever its conductivity is. So is any mass or power factor that rests on one, or itself changes by over 10%, or whose best doping isn't settled.", "The undoped values hang on the gap, and the coefficient above all on the assumption that electrons and holes have the same relaxation time. At 300 and 600 K they hold only for a perfect crystal, since a real one's defects can outnumber so few carriers.", "The highest power factor is sought among the dopings of 10¹⁷ to 10²¹ per cm³ that give the coefficient the carriers' own sign, and leave the Fermi level within 0.5 eV of the gap. At 300 K its coefficient is under 100 μV/K in size, so the carriers' own conduction of heat would leave a poor thermoelectric."]}, "run_times": {"this_property": ["r²SCAN single point, 2 runs (12 atoms): 12 s (48 k-points) and 19 s (144 k-points) on 4 vCPUs (AMD EPYC).", "r²SCAN single point with band energies (12 atoms, 96 k-points, bands at 99 k-points): 17 s on 16 vCPUs (AMD EPYC).", "r²SCAN single point with band energies (12 atoms, 96 k-points, bands at 8 k-points): 15 s on 4 vCPUs (AMD EPYC).", "r²SCAN+SOC single point with band energies, 3 runs (12 atoms, 81 k-points): from 26 s (bands at 34 k-points) to 89 s (bands at 89 k-points) on 16 vCPUs, summing to 2.5 min.", "r²SCAN+SOC single point with band energies (12 atoms, 81 k-points, bands at 189 k-points): 3.7 min on 16 vCPUs (Intel Xeon).", "BoltzTraP2, band interpolation and Boltzmann transport, 3 runs (12 atoms, 9 bands): from 8 s (354 irreducible k-points) to 12 s (256 irreducible k-points) on 4 vCPUs (AMD EPYC), summing to 32 s.", "BoltzTraP2, band interpolation and search for valleys (12 atoms, 9 bands, 171 irreducible k-points): 2 s on 4 vCPUs (Intel Xeon).", "Together these used 1.8 vCPU-hours."]}}